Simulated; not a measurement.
{"formula": "HfNbNi2Si4", "space_group": "P4mm", "property": "magnetocrystalline anisotropy and orbital moments", "method": {"name": "r²SCAN with spin–orbit coupling, in the projected form, by second variation, summed by tetrahedra, without the spins' canting", "program": "dft", "known_error": "On 20 ferromagnetic metals in our tests, given their measured structures and orders, it had the measured easy direction for 16 and the anisotropy constant within a factor of two for 10, but another order can reverse its sign. r²SCAN has no unique form for spins that can tilt. On 60 random magnets with small cells, in the DFT code but with smearing, older PAW data and coarser k-meshes, the spin–orbit part in its multicollinear form, which we trust less, differed from the projected form's by a median of 21%, and had the other sign for 6."}, "notes": ["With so heavy an element, second variation can be a third off a self-consistent result.", "The anisotropy is for 0 K, and includes the dipolar energy. We haven't tested the orbital moments against measurements.", "An element's sites are numbered as they come in the structure.", "The remaining notes are on the crystal's structure and ground state.", "r²SCAN can give a metal moments that are too large, or that the real one lacks, and can choose the wrong order."], "caution": "The crystal's structure or ground state is in some doubt; see the notes after the results.", "values": {"anisotropy_constant_MJ_per_m3": -0.15, "anisotropy_energy_meV_per_magnetic_atom": -0.053, "easy_plane_at_right_angles_to": "c", "direction_is_clear_of_the_k_point_error": true, "spin_magnetisation_T": 0.13, "orbital_moments_μB": {"spins along c": {"Hf": 0.001, "Nb": 0.009, "Ni": 0.033, "Si1": -0.001, "Si2": -0.003}, "spins along a": {"Hf": -0.013, "Nb": 0.0, "Ni": 0.022, "Si1": 0.002, "Si2": 0.0}}}, "structure": {"cell": {"a": 3.594, "c": 8.822}, "sites": [["Hf", "1a", 0, 0, 0], ["Nb", "1b", 0.5, 0.5, 0.4654], ["Ni", "2c", 0.5, 0, 0.7278], ["Si", "1a", 0, 0, 0.5629], ["Si", "1b", 0.5, 0.5, 0.8857], ["Si", "2c", 0.5, 0, 0.2397]], "relaxed_in": "r²SCAN", "starting_structure": "a calculated one from the Open Quantum Materials Database"}, "ground_state": {"method": "r²SCAN", "program": "dft", "energy_above_hull_meV_per_atom": 82, "magnetic_order": "ferromagnetic", "kind_of_order_is_decided_in_this_method": false}, "notes_on_the_results": {"notes": ["Spin–orbit coupling is added to the collinear state by second variation. In r²SCAN the spin moments within atomic spheres are Hf 0.11, Nb 0.09, Ni 0.48, Si2 0.04 μB.", "The spins lie in the plane at right angles to c. Along c they cost 0.053 meV per magnetic atom more, so K = −0.149 MJ/m³, to within about 0.039 from the k-points and how they are summed.", "In meV per magnetic atom, the energy along a less that along c is made of −0.067 from spin–orbit coupling in second variation with smearing, +0.017 from removing the smearing and −0.003 from the dipolar fields between the atoms (without a sample's shape). Half the change in each element's spin–orbit energy is Hf −0.104, Nb +0.036, Ni +0.002, Si +0.001. That splits what two elements cause together equally between them, and would add up to the first part if second order were exact.", "Orbital moments are means over a site's atoms, projected on orthogonalised (Löwdin) atomic orbitals, in second variation, and positive where parallel to the atom's spin.", "The anisotropy field 2|K|/M would be 2.81 T, but no field, magnetic hardness or energy product is given as a value where μ₀M is under 0.2 T.", "The dipolar part is summed over the spin density of the run without spin–orbit coupling. It leaves out each atom's field on itself, taking an atom to be all the points that lie nearest to it. With touching spheres as the atoms, it would be −0.002 meV per magnetic atom, in place of −0.003.", "In its projected form, r²SCAN sees the spin density only along the direction that is being tested, so a tilt of the spins away from that direction has no exchange field. Symmetry lets the spins cant when they lie along some of these directions. The projected form leaves out the energy of that canting, which can exceed the whole anisotropy, and reverse its sign.", "The finest k-mesh has 11,664 points. The directions' energies are summed on it by tetrahedra, which have no smearing but converge more slowly with the k-mesh. The density, the spin and orbital moments and the elements' shares have a Gaussian smearing of 0.1 eV. The PAW data and the cutoff, of 528 eV, are the defaults of the DFT code.", "The remaining notes are on the crystal's structure and ground state.", "The magnetic order is undecided, since the lowest states are too close to rank with confidence."]}, "run_times": {"this_property": ["r²SCAN single point (8 atoms, 432 k-points, spin-polarised): 32 s on 4 vCPUs (Intel Xeon).", "NumPy and SciPy, dipolar sum over the spin density: 3 s on 4 vCPUs (Intel Xeon).", "r²SCAN single point with force-theorem magnetic anisotropy, continued from the converged state, 2 runs (8 atoms, 432 k-points, spin-polarised): 3.5 min (3,456-point k-mesh for the non-self-consistent bands) and 7.7 min (11,664-point k-mesh for the non-self-consistent bands) on 4 vCPUs (Intel Xeon).", "Together these used 47 vCPU-minutes."]}}